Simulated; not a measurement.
{"formula": "HoCuPb", "space_group": "P6_3mc", "property": "Bader charges", "method": {"name": "r²SCAN, with Bader's analysis of the density", "program": "our DFT code", "known_error": "In our tests on ten compounds of lanthanides with 4f in the core, our DFT code's charge on the lanthanide was 0.03 to 0.08 e higher than VASP's, and no other element's differed by more."}, "notes": ["A Bader charge is not an oxidation state: in a salt it's usually smaller, and in an alloy it also counts how the atoms share the space.", "Our own script averages the atoms' charges, and gives any maximum of the density on a bond between two like atoms of a non-metal or metalloid to those atoms.", "Electrons between the atoms, as in an electride, count as an atom's unless the density has a maximum there.", "The values leave out spin–orbit coupling.", "The remaining notes are on the crystal's structure and ground state.", "A real form can lie above another if it is made at high pressure or temperature. DFT can also misrank two forms, as r²SCAN puts rutile above anatase, and hcp Co above bcc.", "Ho is calculated as trivalent, with its 4f electrons held in the core, so their moment and levels are left out. Its PAW file is pslibrary's, regenerated with an added f projector that was set by agreement with VASP.", "The ground state's values with spin–orbit coupling are our DFT code's without it, plus the changes that VASP finds in r²SCAN, since our DFT code can't add it with our PAW files that hold 4f electrons in the core."], "structure": {"cell": {"a": 4.555, "c": 7.335}, "sites": [["Ho", "2a", 0, 0, 0], ["Cu", "2b", "1/3", "2/3", 0.1677], ["Pb", "2b", "1/3", "2/3", 0.7696]], "relaxed_in": "r²SCAN", "starting_structure": "a calculated one from the Materials Project"}, "values": {"mean_charges_e": {"Ho": 1.53, "Cu": -0.53, "Pb": -1.01}, "mean_basin_volumes_Å3": {"Ho": 17.4, "Cu": 18.1, "Pb": 30.4}}, "ground_state": {"method": "r²SCAN", "program": "our DFT code", "energy_above_hull_meV_per_atom": 28, "magnetic_order_without_4f_moments": "none"}, "notes_on_the_results": {"notes": ["The remaining notes are on the crystal's structure and ground state.", "The crystal lies 28 meV per atom above another structure of this formula, one built by analogy with a form of HoAuPb, in space group F-43m."]}, "run_times": {"this_property": ["Our DFT code, r²SCAN single point with Bader charges (6 atoms, 847 k-points): 21 s on 4 vCPUs (AMD EPYC)."]}}